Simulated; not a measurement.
{"film": "amorphous Hf₂Si₂O₅N₂", "guest": "W", "method": "Plane-wave PAW DFT in our DFT code, at Γ, in fixed periodic cells with one added atom of the guest. Many starts were proposed by a learned potential, and r²SCAN found every structure here, with a cutoff of 330 eV, coarse grids and a held total spin. Energies are single points at those structures, with a free spin and the program's search for lower electronic states, in r²SCAN, r²SCAN+rVV10 and PBEsol at 570 eV, and in HSE06 and DD-PBE0 at 510 eV. (The cutoffs are smooth, and the program's warnings quote their upper ends, 10% higher.) Another method may prefer another site, spin or path than r²SCAN's. DD-PBE0 is PBE0 with 1/ε∞ of exact exchange, here 0.27. A full shell with a wide gap was tested for a magnetic state only in r²SCAN. There is no spin–orbit coupling, and no thermal or zero-point term. A cell's highest filled and lowest empty Kohn–Sham levels are given where they lie at the guest, shifted for its images, which can put them outside the gap.", "cells": "The film is modelled by 6 periodic cells, with no surface, which were chosen from 12 for a low energy, a wide gap and few dangling bonds. First the learned potential PET-MAD-S 1.6 quenched them from the melt at a median rate of about 70 K/ps, with springs to keep hot anions from pairing. r²SCAN, in an earlier build of our DFT code, then aged each by keeping whichever of over 100 local disturbances lowered it, and r²SCAN+rVV10 relaxed it to zero stress. This record uses 2 of them.", "check_against_measurements": "We found no measured energy of solution or charge level to check these against. Ten ions' bonds in silica, two silicate glasses and As₂Se₃ were a mean of 3.7% from those in X-ray absorption, and mostly too long, which missed our mark of 3%. The measured ions have compensating charges nearby, which these lack, and six are in a glass of another composition.", "known_errors": "Cells scatter by a median 0.14 eV, and in 10 trials another seed's first search moved the stablest energy by a mean of 0.15 eV (each about 6% of a typical one), and at worst by 0.65 eV. In cells four times as large, 9 energies at charge +1 moved by a mean of 0.02 eV (about 1%), 16 at +2 by 0.10 eV (2%), and 10 at higher charges by 0.25 eV (5%), and at worst by 0.53 eV. About a tenth of charged sites have a potential that is centred away from the guest, and can be further off. VASP's r²SCAN, at the same structures, differed from 21 energies of solution by a mean of 0.04 eV (1.5%). A search twice as hard found a site over 0.1 eV lower for 16 of 81 charges, and ended that much higher for 3. Real films have rarer and deeper sites, and other defects, than a few small cells do, and their density may differ.", "film_alone": {"atoms_in_a_cell": {"Hf": 20, "N": 20, "O": 50, "Si": 20}, "density_g_per_cm3": 6.31, "r²SCAN_permittivity_at_Γ_as_a_median_of_three_cells": {"static": 11.9, "optical": 3.76}, "gap_at_Γ_eV": {"r²SCAN": 3.48, "r²SCAN+rVV10": 3.44, "PBEsol": 3.03, "HSE06": 4.38, "DD-PBE0": 5.3}}, "definitions": "An energy of solution is that of moving one atom from its own crystal (bcc W, relaxed in each semilocal method on a dense mesh), or from the vacuum, to the lowest site found in a cell. Any electrons go to or from the middle of that method's gap. A real contact sets another Fermi level, and each eV higher adds the charge × 1 eV, so a negative energy needn't mean that the metal dissolves. A charge is the whole cell's, and needn't be the guest's oxidation state. Its images are corrected by Kumagai and Oba's scheme. Charges from 0 to +5 were tried. A learned potential relaxed over 100 starts in a cell, in its voids and its bonds, and at each charge r²SCAN relaxed the lowest few and some others. The guest replaces no atom, so a slow reaction with the film could end lower. A charge has values only if r²SCAN leaves no loose electron, hole or spin in the film in at least half of the cells, though the film's own bonds may take up or give a pair of electrons. A level under 0 or over the gap lies in a band. Two of the film's atoms count as bonded up to 0.33 Å over their covalent radii's sum, unless both are Si, Ge, B or P and they share two or more N, O or C neighbours. A bond is listed as broken or made only if their distance also changes by over 0.5 Å, and a metal's contacts with metals, Si or Ge aren't listed.", "stablest_charge_at_mid-gap": {"r²SCAN": "+3", "r²SCAN+rVV10": "+3", "PBEsol": "+2", "HSE06": "+3", "DD-PBE0": "+3"}, "its_mean_energy_of_solution_eV": {"from_its_crystal": {"r²SCAN": 3.06, "r²SCAN+rVV10": 2.87, "PBEsol": 3.15}, "from_the_free_atom": {"r²SCAN": -4.87, "r²SCAN+rVV10": -5.48, "PBEsol": -6.0, "HSE06": -4.98, "DD-PBE0": -5.07}}, "references'_moments_μB": {"the_free_atom": 6.0}, "mean_charge_levels_over_the_valence_edge_eV": {"r²SCAN": {"+5/+4": 0.5, "+4/+3": 1.11, "+3/+2": 1.86, "+2/+1": 2.0, "+1/0": 2.08}, "r²SCAN+rVV10": {"+5/+4": 0.51, "+4/+3": 1.11, "+3/+2": 1.85, "+2/+1": 1.97, "+1/0": 2.12}, "PBEsol": {"+5/+4": 0.5, "+4/+3": 1.16, "+3/+2": 1.5, "+2/+1": 1.54, "+1/0": 1.67}, "HSE06": {"+5/+4": 0.98, "+4/+3": 1.65, "+3/+2": 2.51, "+2/0": 2.6}, "DD-PBE0": {"+5/+4": 1.44, "+4/+3": 2.11, "+3/+2": 3.02, "+2/0": 3.1}}, "methods_agree_on": {"the_stablest_charge": false, "the_sign_from_its_crystal": true, "the_sign_from_the_free_atom": true}, "by_charge": {"0": {"mean_from_its_crystal_eV": {"r²SCAN": 3.78, "r²SCAN+rVV10": 3.66, "PBEsol": 3.33}, "mean_from_the_free_atom_eV": {"r²SCAN": -4.15, "r²SCAN+rVV10": -4.69, "PBEsol": -5.81, "HSE06": -3.84, "DD-PBE0": -3.79}, "r²SCAN_lowest_sites": {"cell 1": {"from_its_crystal_eV": 3.89, "film's_bonds_changed": {"broken": {"Hf–O": 7, "Si–N": 1, "Si–O": 2}, "made": {"Hf–O": 7, "Si–N": 1, "Si–O": 2}}, "neighbours_Å": "O 1.81, N 2.04, Si 2.29, O 2.39, N 2.49, Si 2.51", "guest's_Bader_charge_e": 0.95, "cell's_moment_μB": 0, "highest_filled_level": {"over_the_film's_valence_edge_eV": 1.82, "share_on_the_guest": 0.55}, "atoms_within_3.6_Å_of_the_guest_xyz": "O 0.55 1.69 0.32; N -1.55 -0.15 -1.31; Si -0.28 -0.17 2.27; O 0.86 -2.08 -0.80; N -1.63 -1.49 1.14; Si 2.15 -1.25 0.37; Si -0.89 0.15 -2.80; N 0.74 -0.39 -2.87; Hf 2.37 1.54 1.38; Hf -3.05 -1.14 -0.38; N 0.90 0.96 3.05; Si 0.86 -2.05 -2.47; O -1.79 0.32 2.86; O 0.49 -1.43 3.11; O 2.92 -0.56 2.01"}, "cell 2": {"film's_bonds_changed": {"broken": {"Hf–N": 2, "Hf–O": 4}, "made": {"Hf–O": 3}}, "neighbours_Å": "N 1.98, O 2.08, N 2.18, O 2.20, O 2.37", "guest's_Bader_charge_e": 0.97, "cell's_moment_μB": 0, "highest_filled_level": {"over_the_film's_valence_edge_eV": 1.91, "share_on_the_guest": 0.36}, "atoms_within_3.6_Å_of_the_guest_xyz": "N 1.58 -0.35 -1.15; O -1.37 -0.57 -1.46; N 0.59 2.06 0.38; O -1.78 -0.12 1.29; O -0.39 -2.26 0.57; Hf -1.86 1.89 0.85; Hf 2.03 1.60 -1.19; Hf -0.28 -0.58 2.86; Hf -1.19 1.27 -2.42; Si 0.87 2.14 2.08; Hf -1.46 -2.57 -1.21; N -0.68 1.87 2.74; O 0.63 2.53 -2.28; O 0.39 -2.94 -1.90"}}}, "+1": {"mean_from_its_crystal_eV": {"r²SCAN": 3.44, "r²SCAN+rVV10": 3.26, "PBEsol": 3.17}, "mean_from_the_free_atom_eV": {"r²SCAN": -4.49, "r²SCAN+rVV10": -5.09, "PBEsol": -5.97, "HSE06": -4.23, "DD-PBE0": -4.24}, "r²SCAN_lowest_sites": {"cell 1": {"from_its_crystal_eV": 3.61, "charge_correction_in_that_eV": 0.03, "film's_bonds_changed": {"broken": {"Hf–O": 6, "Si–N": 2, "Si–O": 3}, "made": {"Hf–O": 7, "Si–N": 1, "Si–O": 2}}, "guest's_Bader_charge_e": 1.55, "cell's_moment_μB": 1.0, "guest's_Hirshfeld_moment_μB": 0.71, "highest_filled_level": {"over_the_film's_valence_edge_eV": 0.85, "share_on_the_guest": 0.55}, "lowest_empty_level": {"over_the_film's_valence_edge_eV": 2.41, "share_on_the_guest": 0.53}, "atoms_within_3.6_Å_of_the_guest_xyz": "O 0.70 1.68 0.21; N -1.58 0.20 -1.26; O 0.61 -1.91 -0.82; N -1.61 -1.21 1.04; Si -0.20 0.15 2.35; Si 2.30 -0.99 0.53; N 0.74 -0.09 -2.72; Si -0.90 0.49 -2.74; Si 0.78 -1.81 -2.47; Hf -3.11 -0.84 -0.42; Hf 2.40 1.89 1.40; O 0.56 -1.13 3.12; O -1.74 0.62 2.83; N 0.93 1.29 3.08; Si -1.46 -2.91 1.24; O 2.93 -0.28 2.04"}, "cell 2": {"charge_correction_in_that_eV": 0.16, "film's_bonds_changed": {"broken": {"Hf–O": 10}, "made": {"Hf–O": 7, "Hf–N": 1}}, "neighbours_Å": "O 1.80, O 1.94, O 1.99, O 2.19, Hf 3.03", "guest's_Bader_charge_e": 1.38, "cell's_moment_μB": 1.0, "guest's_Hirshfeld_moment_μB": 0.01, "atoms_within_3.6_Å_of_the_guest_xyz": "O -0.02 -1.80 -0.03; O 0.34 1.87 -0.41; O 1.65 0.34 1.05; O -1.46 0.14 -1.63; Hf -0.13 1.48 -2.52; Hf -2.35 0.59 1.82; Hf 1.04 -0.30 2.84; O -1.00 -0.63 2.96; O -0.94 2.09 2.29; Hf 2.74 1.70 -0.56; O 2.68 -2.38 -0.02"}}}, "+2": {"mean_from_its_crystal_eV": {"r²SCAN": 3.18, "r²SCAN+rVV10": 3.01, "PBEsol": 3.15}, "mean_from_the_free_atom_eV": {"r²SCAN": -4.75, "r²SCAN+rVV10": -5.35, "PBEsol": -6.0, "HSE06": -4.66, "DD-PBE0": -4.7}, "r²SCAN_lowest_sites": {"cell 1": {"from_its_crystal_eV": 3.64, "charge_correction_in_that_eV": 0.4, "film's_bonds_changed": {"broken": {"Hf–O": 1, "Si–N": 1, "Si–O": 2}, "made": {"Hf–O": 2, "Si–N": 1, "Si–O": 1}}, "neighbours_Å": "O 1.91, N 1.98, O 2.10, Si 2.51, N 2.54", "guest's_Bader_charge_e": 1.72, "cell's_moment_μB": 2.0, "guest's_Hirshfeld_moment_μB": 1.52, "highest_filled_level": {"over_the_film's_valence_edge_eV": 1.23, "share_on_the_guest": 0.58}, "lowest_empty_level": {"over_the_film's_valence_edge_eV": 2.29, "share_on_the_guest": 0.51}}, "cell 2": {"charge_correction_in_that_eV": 0.51, "film's_bonds_changed": {"broken": {"Hf–O": 9}, "made": {"Hf–O": 7, "Hf–N": 1}}, "neighbours_Å": "O 1.80, O 1.95, O 1.99, O 2.19, Hf 3.05", "guest's_Bader_charge_e": 1.39, "cell's_moment_μB": 0, "highest_filled_level": {"over_the_film's_valence_edge_eV": 1.19, "share_on_the_guest": 0.55}}}}, "+3": {"mean_from_its_crystal_eV": {"r²SCAN": 3.06, "r²SCAN+rVV10": 2.87, "PBEsol": 3.16}, "mean_from_the_free_atom_eV": {"r²SCAN": -4.87, "r²SCAN+rVV10": -5.48, "PBEsol": -5.99, "HSE06": -4.98, "DD-PBE0": -5.07}, "r²SCAN_lowest_sites": {"cell 1": {"from_its_crystal_eV": 3.53, "charge_correction_in_that_eV": 1.0, "film's_bonds_changed": {"broken": {"Hf–N": 1, "Si–N": 1, "Si–O": 1}, "made": {"Hf–O": 1, "Si–N": 1, "Si–O": 1}}, "neighbours_Å": "N 1.97, O 2.06, O 2.11, N 2.16", "guest's_Bader_charge_e": 1.84, "cell's_moment_μB": 3.0, "guest's_Hirshfeld_moment_μB": 2.39, "highest_filled_level": {"over_the_film's_valence_edge_eV": 0.71, "share_on_the_guest": 0.62}, "lowest_empty_level": {"over_the_film's_valence_edge_eV": 2.15, "share_on_the_guest": 0.54}, "atoms_within_3.6_Å_of_the_guest_xyz": "N 0.27 -1.70 -0.95; O 1.65 -0.20 1.22; O 0.15 1.88 0.93; N -1.93 0.82 -0.52; O -2.37 -1.71 0.23; O 1.13 -0.14 -2.83; O -0.20 2.09 -2.25; Si 1.52 -1.62 2.15; Si -1.76 1.54 -2.09; Si 1.15 -1.70 -2.39; O 0.06 -1.28 2.95; Si -3.21 -0.32 -0.07; Hf -1.85 2.38 1.22; Hf 1.84 1.90 2.01; Hf -1.13 -3.11 -0.51; O -1.69 0.87 2.84"}, "cell 2": {"charge_correction_in_that_eV": 1.14, "film's_bonds_changed": {"broken": {"Hf–O": 10}, "made": {"Hf–O": 8, "Hf–N": 1}}, "neighbours_Å": "O 1.78, O 1.93, O 1.96, O 2.08, Hf 3.08", "guest's_Bader_charge_e": 1.8, "cell's_moment_μB": 1.0, "guest's_Hirshfeld_moment_μB": 0.73, "highest_filled_level": {"over_the_film's_valence_edge_eV": 0.39, "share_on_the_guest": 0.6}, "lowest_empty_level": {"over_the_film's_valence_edge_eV": 2.05, "share_on_the_guest": 0.51}}}}, "+4": {"mean_from_its_crystal_eV": {"r²SCAN": 3.69, "r²SCAN+rVV10": 3.48, "PBEsol": 3.51}, "mean_from_the_free_atom_eV": {"r²SCAN": -4.24, "r²SCAN+rVV10": -4.87, "PBEsol": -5.63, "HSE06": -4.44}, "r²SCAN_lowest_sites": {"cell 1": {"from_its_crystal_eV": 4.08, "charge_correction_in_that_eV": 1.63, "film's_bonds_changed": {"broken": {"Hf–O": 3, "Si–N": 1, "Si–O": 1}, "made": {"Hf–N": 1, "Hf–O": 3, "Si–N": 1, "Si–O": 1}}, "neighbours_Å": "N 1.93, O 2.03, O 2.06, N 2.12, O 2.16", "guest's_Bader_charge_e": 2.25, "cell's_moment_μB": 2.0, "guest's_Hirshfeld_moment_μB": 1.55, "highest_filled_level": {"over_the_film's_valence_edge_eV": 0.09, "share_on_the_guest": 0.57}, "lowest_empty_level": {"over_the_film's_valence_edge_eV": 1.36, "share_on_the_guest": 0.55}}, "cell 2": {"charge_correction_in_that_eV": 2.14, "film's_bonds_changed": {"broken": {"Hf–O": 10}, "made": {"Hf–O": 9, "Hf–N": 1}}, "neighbours_Å": "O 1.77, O 1.95, O 1.97, O 2.14, O 2.17, O 2.36, Hf 2.85", "guest's_Bader_charge_e": 2.34, "cell's_moment_μB": 0, "highest_filled_level": {"over_the_film's_valence_edge_eV": -0.26, "share_on_the_guest": 0.47}, "lowest_empty_level": {"over_the_film's_valence_edge_eV": 1.39, "share_on_the_guest": 0.54}, "atoms_within_3.6_Å_of_the_guest_xyz": "O 0.26 -1.70 -0.40; O 1.59 0.33 1.09; O 0.93 1.47 -0.93; O -0.94 0.10 -1.92; O -0.68 -0.69 1.94; O -0.64 1.79 1.39; Hf -2.54 0.46 1.22; Hf 1.45 -0.52 2.82; Hf 0.78 3.09 0.88; Hf 0.33 1.43 -3.01"}}}}, "doubts": ["The cells are too small for a higher charge, which may be stabler.", "Some of these results are doubtful; see the notes after them."], "notes_on_the_results": {"doubts": ["At charge +1 in cell 2, in r²SCAN, r²SCAN+rVV10, PBEsol and HSE06, an electron lies in the film, away from the guest.", "At charge +1 in cell 2, in DD-PBE0, much of the spin lies in the film, away from the guest.", "At charge +4 in cell 2, the program questions the state or energy in HSE06 (unconfirmed_nonmagnetic_state)."]}, "run_times": ["the guest's starting places, by geometry alone, 2 runs: 9 to 12 s each on 4 vCPUs (AMD EPYC 9755).", "relaxations with a learned potential, and not DFT, 24 runs (111 atoms): 8 to 41 s each on one shared H100.", "relaxations at each charge, in r²SCAN at the searches' cutoff, in our DFT code, 2 runs (111 atoms): 405 to 441 s each on one H100.", "single points in r²SCAN, then r²SCAN+rVV10, then PBEsol, with the search for lower states, in our DFT code, 14 runs (110 to 111 atoms): 100 to 752 s each on 8 vCPUs (AMD EPYC, AMD EPYC 9755).", "single points in HSE06, then DD-PBE0, with the search for lower states, in our DFT code, 2 runs (110 atoms): 17 to 23 s each on one H200.", "relaxations at each charge, in r²SCAN at the searches' cutoff, in our DFT code, 2 runs (111 atoms): 3,052 to 3,838 s each on 4 vCPUs (AMD EPYC 9755).", "single points in HSE06, then DD-PBE0, with the search for lower states, in our DFT code, 12 runs (111 atoms): 28 to 95 s each on one H100.", "relaxations of the film with the guest taken out, in r²SCAN at the searches' cutoff, in our DFT code, 2 runs (110 atoms): 1,179 to 1,262 s each on 4 vCPUs (AMD EPYC 9755).", "single points in r²SCAN, with the search for lower states, in our DFT code, 2 runs (110 atoms): 632 to 709 s each on 8 vCPUs (AMD EPYC 9755).", "the free atom in r²SCAN, in our DFT code (1 atoms): 44 s on 8 vCPUs (AMD EPYC).", "the free atom in r²SCAN+rVV10, in our DFT code (1 atoms): 45 s on 8 vCPUs (AMD EPYC).", "the free atom in PBEsol, in our DFT code (1 atoms): 18 s on 8 vCPUs (AMD EPYC).", "the free atom in HSE06, in our DFT code (1 atoms): 46 s on 8 vCPUs (AMD EPYC).", "the free atom in DD-PBE0, in our DFT code (1 atoms): 240 s on 8 vCPUs (Intel Xeon).", "the guest's own crystal, relaxed in r²SCAN, in our DFT code (1 atoms): 10 s on 8 vCPUs (AMD EPYC).", "the guest's own crystal, relaxed in r²SCAN+rVV10, in our DFT code (1 atoms): 9 s on 8 vCPUs (AMD EPYC).", "the guest's own crystal, relaxed in PBEsol, in our DFT code (1 atoms): 8 s on 8 vCPUs (AMD EPYC)."]}